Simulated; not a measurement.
{"formula": "CuGaCl4", "space_group": "P-42c", "property": "Seebeck coefficient against doping and temperature", "of": {"carriers": "electrons"}, "method": {"name": "Boltzmann equation at a constant relaxation time, on HSE06's bands with spin–orbit coupling, as our own script fitted them to its levels and r²SCAN's", "program": "The DFT code and BoltzTraP2 26.3.1", "known_error": "In our only tests with gaps over 1 eV in r²SCAN, on three oxides and TiCoSb, whose gaps reach 2.2 eV, it fell short of all 14 measured coefficients, typically by a third. Our checks add no k-points between the lines that a note describes, so a value can occasionally be off by several times what they show, above all where many bands cross near an edge, as in a supercell."}, "notes": ["Each mass is that of one parabolic band with as many electrons and the same conductivity or Seebeck coefficient.", "The values without an axis are for grains of all orientations side by side.", "While one sign of carrier conducts, the coefficient depends on how the relaxation time changes with energy, and not on its length. The second set of values has scattering in proportion to the density of states, which in doped crystals missed measurements by more, nearly always falling short, and sometimes had the wrong sign.", "The highest power factor is sought among the dopings of 10¹⁷ to 10²¹ per cm³ that give the coefficient the carriers' own sign, and leave the Fermi level within 0.5 eV of the gap.", "Doping only moves the Fermi level in the static crystal's bands, which is crude at 10²¹ per cm³. Phonon drag and polarons are left out, and whether the crystal can be so doped or so heated isn't calculated.", "The remaining notes are on the crystal's structure and ground state.", "r²SCAN puts Cu's and Ag's filled d levels too high, so such a compound's gap is typically 1 to 2 eV too narrow, and can close."], "caution": "Some of these results are doubtful; see the notes after them.", "structure": {"cell": {"a": 5.43, "c": 10.141}, "sites": [["Cu", "2e", 0, 0, 0], ["Ga", "2b", 0.5, 0, 0.25], ["Cl", "8n", 0.2358, 0.2665, 0.6261]], "relaxed_in": "r²SCAN", "starting_structure": "a measured one from the Crystallography Open Database"}, "values": {"net_doping_per_cm3": [1e+18, 1e+19, 1e+20, 1e+21], "seebeck_coefficient_microvolt_per_K": {"300 K": [-402, -212, -68, null], "600 K": [-493, -298, -125, null], "900 K": [-548, -351, -168, null]}, "seebeck_coefficient_with_scattering_by_density_of_states_microvolt_per_K": {"300 K": [-356, -169, -39, null], "600 K": [-442, -247, -80, null], "900 K": [-492, -295, -114, null]}, "seebeck_coefficient_by_axis_microvolt_per_K": {"a": {"300 K": [-402, -212, -68, null], "600 K": [-494, -298, -125, null], "900 K": [-548, -351, -168, null]}, "c": {"300 K": [-402, -212, -68, null], "600 K": [-493, -298, -125, null], "900 K": [-548, -351, -168, null]}}, "conductivity_over_relaxation_time_1e18_per_ohm_m_s": {"300 K": [0.055, 0.55, 5.0, null], "600 K": [0.052, 0.52, 4.8, null], "900 K": [0.048, 0.48, 4.5, null]}, "conductivity_over_relaxation_time_by_axis_1e18_per_ohm_m_s": {"a": {"300 K": [0.054, 0.54, 5.0, null], "600 K": [0.051, 0.51, 4.8, null], "900 K": [0.048, 0.47, 4.5, null]}, "c": {"300 K": [0.057, 0.56, 5.2, null], "600 K": [0.053, 0.53, 4.9, null], "900 K": [0.05, 0.49, 4.6, null]}}, "fermi_level_above_the_conduction_band_bottom_eV": {"300 K": [-0.06, 0.01, 0.15, null], "600 K": [-0.17, -0.04, 0.13, null], "900 K": [-0.3, -0.12, 0.1, null]}, "conductivity_mass_in_electron_masses": {"300 K": [0.51, 0.52, 0.56, null], "600 K": [0.54, 0.55, 0.58, null], "900 K": [0.58, 0.59, 0.62, null]}, "seebeck_mass_in_electron_masses": {"300 K": [0.49, 0.49, 0.5, null], "600 K": [0.5, 0.5, 0.51, null], "900 K": [0.51, 0.51, 0.52, null]}, "highest_power_factor_over_relaxation_time_1e10_W_per_m_K2_s": {"300 K": 2.8, "600 K": 7.6, "900 K": 13}, "doping_at_that_power_factor_per_cm3": {"300 K": 3e+19, "600 K": 8e+19, "900 K": 1e+20}, "seebeck_coefficient_at_that_power_factor_microvolt_per_K": {"300 K": -137, "600 K": -140, "900 K": -144}, "gap_of_these_bands_eV": 3.75}, "ground_state": {"method": "r²SCAN", "program": "dft", "energy_above_hull_meV_per_atom": 0, "magnetic_order": "none"}, "notes_on_the_results": {"notes": ["The bands are r²SCAN's, corrected by a fit to HSE06's own levels at 36 k-points. Near the edges the fit misses a point that is left out of it by about 6 meV, on average.", "The bands have a gap of 3.75 eV, against a gap of 2.27 eV in r²SCAN with spin–orbit coupling.", "Within 0.3 eV of their bottom, the conduction bands have minima at Γ (one valley).", "The sums count the calculated bands' states within 1.2 eV of the band edges, with BoltzTraP2's limit on the Fermi function's argument (fd._FD_XMAX) set to 60. For the second set, our script finds the mean squared velocity at each energy in bins of 0.005 meV, on up to eight randomly shifted k-meshes.", "BoltzTraP2 interpolated the bands from 261 k-points that symmetry leaves distinct, and misses further points near the edges by about 1 meV. The crystal's lattice planes lie up to 10.1 Å apart, so each k-point near a band edge was put on a line of 16 across the zone, at right angles to those planes. As a check, the sums were repeated with lines of half as many, and with a Fourier series that is smoother from one line to the next, each time with other random shifts. That changes the given tables of Seebeck coefficients and conductivities by 2% or less, with a coefficient's size taken as at least 86 μV/K and at most 500.", "A null Seebeck coefficient at one doping is where the Fermi level would lie over 0.5 eV beyond the gap, which wasn't calculated."]}, "run_times": {"this_property": ["r²SCAN+SOC single point with band energies, 4 runs (12 atoms, 36 k-points): from 10 s (bands at 6 k-points) to 47 s (bands at 57 k-points) on 16 vCPUs (AMD EPYC), summing to 91 s.", "Gaussian-process model of a hybrid's correction to the bands, 3 runs: 1 to 2 s each on 4 vCPUs (AMD EPYC), summing to 4 s.", "HSE06+SOC single point with band energies, 2 runs (12 atoms, 18 k-points, light settings): 2.2 min (bands at 12 k-points) and 2.5 min (bands at 18 k-points) on 16 vCPUs (AMD EPYC).", "r²SCAN+SOC single point with band energies, 2 runs (12 atoms, 36 k-points): 1.9 min (bands at 105 k-points) and 1.9 min (bands at 104 k-points) on 16 vCPUs (Intel Xeon).", "BoltzTraP2, band interpolation and Boltzmann transport, 3 runs (12 atoms, 24 bands): from 16 s (141 irreducible k-points) to 23 s (261 irreducible k-points) on 4 vCPUs (AMD EPYC), summing to 56 s.", "BoltzTraP2, band interpolation and search for valleys (12 atoms, 24 bands, 58 irreducible k-points): 3 s on 4 vCPUs (AMD EPYC).", "Together these used 2.7 vCPU-hours."]}}